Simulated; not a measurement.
{"formula": "CdSnVF6", "space_group": "P-31c", "property": "magnetocrystalline anisotropy and orbital moments", "method": {"name": "r²SCAN with spin–orbit coupling, in the projected form, by second variation", "program": "dft", "known_error": "On insulators with first-row d³ or high-spin d⁵ ions in our tests, it missed the measured anisotropy by up to 0.35 meV per magnetic atom. On eight of those in the DFT code, second variation missed by up to 0.13 meV, which was half of that crystal's measured value, and gave the wrong sign for one with a tiny anisotropy. r²SCAN has no unique form for spins that can tilt. On 60 random magnets with small cells, in the DFT code but with older PAW data and coarser k-meshes, the spin–orbit part in its multicollinear form, which we trust less, differed from the projected form's by a median of 21%, and had the other sign for 6. In the projected form, second variation came within 10% of self-consistent runs for 56 of the 58 of those that had both."}, "notes": ["These values belong to the calculated collinear order, which may well not be the real one, and another order would have others.", "The anisotropy is for 0 K, and includes the dipolar energy. We haven't tested the orbital moments against measurements.", "The remaining notes are on the crystal's structure and ground state.", "In our tests on five chlorides and bromides, the gap in r²SCAN with a U was up to 1.5 eV too narrow. We have tested no fluoride, whose gap may be several eV too narrow.", "r²SCAN+U can choose the wrong magnetic order, or give one to a crystal that really has none."], "caution": "Some of these results are doubtful; see the notes after them.", "structure": {"cell": {"a": 5.711, "c": 9.774}, "sites": [["Cd", "2c", "1/3", "2/3", 0.25], ["Sn", "2b", 0, 0, 0], ["V", "2d", "2/3", "1/3", 0.25], ["F", "12i", 0.0193, 0.3606, 0.6361]], "relaxed_in": "r²SCAN+U (U = 1 eV on V)", "starting_structure": "a calculated one from the Alexandria database"}, "values": {"anisotropy_constant_MJ_per_m3": 0.0075, "anisotropy_energy_meV_per_magnetic_atom": 0.0064, "easy_axis": "c", "direction_is_clear_of_the_known_error": false, "spin_magnetisation_T": 0.25, "orbital_moments_μB": {"spins along c": {"V": -0.029}, "spins along [1 −1 0]": {"V": -0.028}}}, "ground_state": {"method": "r²SCAN+U", "program": "dft", "energy_above_hull_meV_per_atom": 100, "magnetic_order": "ferromagnetic", "kind_of_order_is_decided_in_this_method": false}, "notes_on_the_results": {"notes": ["Spin–orbit coupling is added to the collinear state by second variation. In r²SCAN the spin moments within atomic spheres are V 2.27 μB. This calculation leaves out the U, so its moments and gap differ from the ground state's. Without spin–orbit coupling, and on a rough k-mesh, the gap is about 0.8 eV.", "The easy axis comes out as c. Spins at right angles to it, along [1 −1 0], cost 0.0064 meV per magnetic atom more, so K = 0.0075 MJ/m³. K is less than semilocal functionals usually miss by in an insulator, so which direction is easier isn't settled.", "In meV per magnetic atom, the energy along [1 −1 0] less that along c is made of +0.0079 from spin–orbit coupling in second variation and −0.0015 from the dipolar fields between the atoms (without a sample's shape). Half the change in each element's spin–orbit energy is Cd −0.0004, Sn −0.0093, V +0.0164, F +0.0004. That splits what two elements cause together equally between them, and would add up to the first part if second order were exact.", "Orbital moments are means over a site's atoms, projected on orthogonalised (Löwdin) atomic orbitals, in second variation, and positive where parallel to the atom's spin.", "The anisotropy field 2|K|/M would be 0.074 T and the hardness 0.38, but no field, magnetic hardness or energy product is given as a value, since K's sign isn't settled.", "The dipolar part is summed over the spin density of the run without spin–orbit coupling. It leaves out each atom's field on itself, taking an atom to be all the points that lie nearest to it. With touching spheres as the atoms, it would be +0.0032 meV per magnetic atom, in place of −0.0015.", "In its projected form, r²SCAN sees the spin density only along the direction that is being tested, so a tilt of the spins away from that direction has no exchange field.", "The finest k-mesh has 600 points, with a smearing of 0.05 eV. The directions are compared by their free energies at that smearing. The PAW data and the cutoff, of 627 eV, are the defaults of the DFT code.", "The remaining notes are on the crystal's structure and ground state.", "The magnetic order is undecided, since the lowest states are too close to rank with confidence."]}, "run_times": {"this_property": ["r²SCAN single point, 2 runs (18 atoms, spin-polarised): 42 s (48 k-points) and 45 s (75 k-points) on 4 vCPUs (Intel Xeon).", "NumPy and SciPy, dipolar sum over the spin density: 40 s on 4 vCPUs (Intel Xeon).", "r²SCAN single point with force-theorem magnetic anisotropy, continued from the converged state (18 atoms, 75 k-points, 600-point k-mesh for the non-self-consistent bands, spin-polarised): 6.2 min on 4 vCPUs (Intel Xeon).", "Together these used 33 vCPU-minutes."]}}